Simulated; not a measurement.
{"formula": "Hf4FeIr3", "space_group": "I4/mmm", "property": "magnetic ground state among collinear orders", "method": {"name": "r²SCAN", "program": "dft", "known_error": "On metals of V to Ni other than oxides and halides in our tests, it told rightly whether a magnet has a net moment or is an antiferromagnet in 82 of 96, made strong magnets' net moments 14% too large on average, and gave moments to 13 of 22 that have no magnetic order. Its competing phases and elements may have used any of our builds. Put on one zero, their energies agreed within 0.13 meV per atom in nine of ten, but about one magnetic run in fifty ended in another state."}, "notes": ["The moments are spins alone, and a site's is that within a sphere whose radius is about 0.4 of its atom's shortest bond.", "A label such as Ir1 counts that element's sites, in the structure's order.", "The values with spin–orbit coupling rest on a further run, with no atom moved and the spins started along c. All the others leave it out.", "The polarisation is averaged over about 0.1 eV.", "Moments that are too large can reverse the polarisation's sign, as they do in iron.", "r²SCAN puts the magnetic metals Cr, Fe and Co too low in energy beside many of their compounds, so one that has been made can seem unstable, most of all where that element is among its competing phases.", "In our tests r²SCAN made most magnetic metals' net moments too large, a few by over half. A weak moment can be several times too large, and even a large one may not be real."], "caution": "Some of these results are doubtful; see the notes after them.", "values": {"magnetic_order": "ferromagnetic", "kind_of_order_is_decided_in_this_method": false, "net_moment_μB_per_formula_unit": 1.86, "magnetisation_T": 0.16, "site_moments_μB": {"Hf": -0.08, "Fe": 2.04, "Ir1": 0.26, "Ir2": 0.11}, "spin_polarisation_at_fermi_level_percent": 29, "with_spin_orbit": {"sizes_of_spin_moments_μB": {"Fe": 2.07, "Ir": {"from": 0.13, "to": 0.23}}, "net_spin_moment_μB_per_formula_unit": 1.94}, "without_it_on_the_same_k_points": {"sizes_of_spin_moments_μB": {"Fe": 2.06, "Ir": {"from": 0.14, "to": 0.25}}, "net_spin_moment_μB_per_formula_unit": 1.97}, "list_of_orders": [{"order": "parallel spins", "energy_meV_per_magnetic_atom": 0}, {"order": "spins opposed in none of the Fe–Fe pairs at 4.62 Å and half at 7.20 Å", "energy_meV_per_magnetic_atom": 5.7}, {"order": "spins opposed in none of the Fe–Fe pairs at 4.62 Å and all at 7.20 Å", "energy_meV_per_magnetic_atom": 16.3}, {"order": "spins opposed in all of the Fe–Fe pairs at 4.62 Å and half at 7.20 Å", "energy_meV_per_magnetic_atom": 20}]}, "structure": {"cell": {"a": 4.623, "c": 12.8}, "sites": [["Hf", "8g", 0, 0.5, 0.1237], ["Fe", "2a", 0, 0, 0], ["Ir", "2b", 0, 0, 0.5], ["Ir", "4e", 0, 0, 0.247]], "relaxed_in": "r²SCAN", "starting_structure": "a calculated one from the Alexandria database"}, "ground_state": {"method": "r²SCAN", "program": "dft", "energy_above_hull_meV_per_atom": 46}, "notes_on_the_results": {"notes": ["By their coarse meshes of k-points, the list's energies can be several meV off.", "The magnetic order is undecided, since the lowest states are too close to rank with confidence. One of them has opposed spins and no net moment, and the values are for another.", "This is the lowest state found from ten collinear starts. The list's distances and energies, per Fe, are from rougher runs with fewer k-points, on the structure relaxed from parallel spins. With the two compared states relaxed and with the full k-points, the best other state lies 2.8 meV per Fe higher. The list leaves out further states, from +22 up."]}}